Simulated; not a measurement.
{"formula": "SrBi2ZrO6", "space_group": "R3", "property": "elastic stiffness", "method": {"name": "r²SCAN, from the stresses under strains of about 1% with the atoms relaxed, at 0 K", "program": "dft", "known_error": "In our tests of r²SCAN on semiconductors and insulators without moments, the bulk modulus was typically 6% from the measured one (167 crystals), and the shear modulus 4%, mostly too high (57)."}, "notes": ["The constants are the independent ones, in Voigt's notation, with x along a and y in the plane of a and b.", "The values leave out spin–orbit coupling.", "The remaining notes are on the crystal's structure and ground state.", "With spin–orbit coupling a gap in r²SCAN is usually too narrow, so it needn't be nearer the real one than the gap without."], "structure": {"cell": {"a": 6.033, "c": 15.099}, "sites": [["Sr", "3a", 0, 0, 0], ["Bi", "3a", 0, 0, 0.2217], ["Bi", "3a", 0, 0, 0.7203], ["Zr", "3a", 0, 0, 0.5118], ["O", "9b", 0.0079, 0.4079, 0.7895], ["O", "9b", 0.078, 0.6717, 0.2832]], "relaxed_in": "r²SCAN", "starting_structure": "a calculated one from the Alexandria database"}, "values": {"bulk_modulus_GPa": null, "shear_modulus_GPa": null, "young_modulus_GPa": null, "poisson_ratio": null, "elastically_stable": false, "elastic_constants_GPa": {"C11": 105, "C12": 97.4, "C13": 27.8, "C33": 74.9, "C44": 20.9, "C14": 3.8, "C15": -19.1}, "density_g_per_cm3": 7.25}, "ground_state": {"method": "r²SCAN", "program": "dft", "energy_above_hull_meV_per_atom": 92, "magnetic_order": "none"}, "notes_on_the_results": {"notes": ["The crystal is mechanically unstable, and has no moduli: a strain in the proportions ε₄ = −0.6, ε₅ = −0.1, ε₆ = 1 lowers its energy.", "The remaining notes are on the crystal's structure and ground state.", "Without spin–orbit coupling, a wide gap in r²SCAN of an oxide of Bi is typically within about 10% of the measured edge of absorption."]}, "run_times": {"this_property": ["r²SCAN relaxation in a fixed cell for the elastic constants, 5 runs (10 atoms, 5×5×5 k-mesh): from 6 s (3 steps) to 35 s (6 steps) on 16 vCPUs, summing to 91 s."]}}